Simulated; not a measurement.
{"formula": "BaPdZnSn2", "space_group": "I-4m2", "property": "plasma frequency and Fermi velocity", "method": {"name": "r²SCAN", "program": "The DFT code and BoltzTraP2 26.3.1", "known_error": "In our tests on 28 metals, its plasma frequencies missed the measured ones by 13% in the median and were mostly too high, most of all in the magnets Fe and FeSn, at 1.7 and 2.6 times the measured."}, "notes": ["BoltzTraP2 interpolated the bands from 153 irreducible k-points. The sums over the Fermi surface are at 300 K, without spin–orbit coupling. The plasma frequency is Drude's, unscreened. All electrons are taken to have one mean free path λ, which isn't calculated. Correlations that make electrons heavier are left out."], "values": {"plasma_frequency_eV": 4.8, "rms_fermi_velocity_1e5_m_per_s": 7.77, "resistivity_times_mean_free_path_1e-16_ohm_m2": 16.9, "lowest_plasma_frequency_eV": 4.64, "highest_plasma_frequency_eV": 5.1, "resistivity_times_mean_free_path_along_best_axis_1e-16_ohm_m2": 16.8, "resistivity_times_mean_free_path_along_worst_axis_1e-16_ohm_m2": 17.0}, "structure": {"cell": {"a": 4.713, "c": 11.395}, "sites": [["Ba", "2a", 0, 0, 0], ["Pd", "2c", 0, 0.5, 0.25], ["Zn", "2d", 0, 0.5, 0.75], ["Sn", "4e", 0, 0, 0.3684]], "relaxed_in": "r²SCAN", "starting_structure": "a calculated one from the Alexandria database"}, "ground_state": {"method": "r²SCAN", "program": "dft", "energy_above_hull_meV_per_atom": 67, "magnetic_order": "none"}, "notes_on_the_results": {"notes": ["The plasma frequency is 4.64 eV in the ab plane and 5.10 along c, with a root mean square of 4.80. On their own k-mesh, these sums have 0.37 states per eV and atom at the Fermi level.", "The resistivity times λ is 17.0 × 10⁻¹⁶ Ω m² in the ab plane and 16.8 along c, with a harmonic mean of 16.9."]}, "run_times": {"this_property": ["r²SCAN single point with band energies, 3 runs (5 atoms, 400 k-points): from 18 s (bands at 65 k-points) to 68 s (bands at 320 k-points) on 4 vCPUs (Intel Xeon), summing to 2.1 min.", "BoltzTraP2, band interpolation and Boltzmann transport, 2 runs (5 atoms, 3 bands): 13 s (65 irreducible k-points) and 14 s (153 irreducible k-points) on 4 vCPUs (AMD EPYC).", "Together these used 10 vCPU-minutes."]}}